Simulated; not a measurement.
{"formula": "BaSnS3", "space_group": "C2/c", "property": "relaxed structure and formation energy", "method": {"name": "r²SCAN+rVV10", "program": "dft"}, "notes": ["A learned potential took the relaxation's first steps, and DFT finished it. No distortion of lower symmetry was looked for, except any that an order of spins or orbitals brings, so the crystal may be unstable against one.", "The values with spin–orbit coupling rest on a further run, with no atom moved. All the others leave it out.", "The hull is built from a list of measured and predicted phases of these elements, in the same method. Most of those were relaxed by a learned potential and then loosely by DFT, which in a few left the potential's cell as it was.", "A label such as S1 counts that element's sites, in the structure's order.", "The formation energy is relative to bcc Ba, grey Sn and orthorhombic S₈.", "The gap in r²SCAN+rVV10 is typically 20 to 30% too narrow, by our tests."], "caution": "Some of these results are doubtful; see the notes after them.", "values": {"formation_energy_eV_per_atom": -1.312, "energy_above_hull_meV_per_atom": 60, "cohesive_energy_eV_per_atom": 4.3, "band_gap_eV": 1.2, "gap_is_direct": false, "least_direct_gap_eV": 1.51, "density_g_per_cm3": 4.57, "volume_Å3_per_atom": 25.62, "magnetic_order": "none", "formation_energy_with_spin_orbit_eV_per_atom": -1.309, "band_gap_with_spin_orbit_eV": 1.21, "least_direct_gap_with_spin_orbit_eV": 1.52, "dimensions_of_bonding": 3, "is_polar": false, "nearest_neighbours_Å": {"Sn–S": 2.5, "Ba–S": 3.16}, "neighbours": {"Ba": "10 S at 3.16 to 3.73 Å [2 more S at 4.41 Å]", "Sn": "6 S (2 at 2.50, 2 at 2.57 and 2 at 2.62 Å) [SnS₆ octahedron, angles 83 to 97°]", "S1": "2 Sn at 2.57 Å (78° apart) and 4 Ba (2 at 3.39 and 2 at 3.73 Å)", "S2": "2 Sn at 2.50 and 2.62 Å (78° apart) and 3 Ba (1 at 3.16, 1 at 3.38 and 1 at 3.53 Å)"}, "shortest_distances_of_other_pairs_Å": {"Sn–Sn": 3.23}, "lowest_mixture_of_other_formulas": [{"formula": "BaSn2S5", "space_group": "Pccn", "share_of_atoms": 0.533, "formation_energy_eV_per_atom": -1.047, "structure_is_from": "the Materials Project"}, {"formula": "Ba2SnS4", "space_group": "P2_1/c", "share_of_atoms": 0.467, "formation_energy_eV_per_atom": -1.707, "structure_is_from": "the Materials Project"}], "energy_above_that_mixture_meV_per_atom": 42}, "measured": ["Measured on BaSnS3 (monoclinic): density 4.14 g/cm³ (experimental)."], "structure": {"cell": {"a": 6.785, "b": 11.913, "c": 6.452, "beta": 100.75}, "sites": [["Ba", "4e", 0, 0.3254, 0.25], ["Sn", "4a", 0, 0, 0], ["S", "4e", 0, 0.8316, 0.25], ["S", "8f", 0.2407, 0.4179, 0.6836]], "relaxed_in": "r²SCAN+rVV10", "before_relaxation": {"source": "a calculated one from the Open Quantum Materials Database", "space_group": "C2/c", "cell": {"a": 6.85, "b": 12.025, "c": 6.549, "beta": 100.78}, "sites": [["Ba", "4e", 0, 0.3248, 0.25], ["Sn", "4a", 0, 0, 0], ["S", "4e", 0, 0.8322, 0.25], ["S", "8f", 0.2413, 0.4176, 0.6824]]}}, "notes_on_the_results": {"notes": ["In a separate calculation of its elastic constants at 0 K, a strain lowered the structure's energy, so it came out mechanically unstable. These values are for it undistorted.", "Through its 10 S, Ba shares faces with 2 Ba and 4 Sn, edges with 4 Ba and 2 Sn, and corners with 8 Ba and 4 Sn. Through its 6 S, Sn shares faces with 4 Ba and 2 Sn, edges with 2 Ba, and corners with 4 Ba.", "The crystal lies 60 meV per atom above another structure of this formula, one from the Materials Project in space group Pnma. That structure has a formation energy of −1.373 eV per atom and 24.4 Å³ per atom, and is listed with 20 atoms in its primitive cell. On its own mesh of k-points, that structure's gap is 1.2 eV in r²SCAN+rVV10. The Materials Project or the COD lists a sample in that space group.", "No moments survive from a start with parallel spins.", "The band gap is indirect, from Γ to a point near k = (0.54, 0, 0). The least direct gap lies at the zone-boundary point k = (0.5, 0.5, 0). Here k is in the reciprocal axes of the conventional cell."], "on_the_method": {"known_error": "On compounds with a large volume per atom in our tests, it missed measured formation enthalpies by 0.06 eV per atom and volumes by 1.7% on average. Its competing phases and elements may have used any of our builds. Put on one zero, their energies agreed within 0.13 meV per atom in nine of ten, but about one magnetic run in fifty ended in another state."}}, "run_times": {"relaxation_and_ground_state": ["The learned potential PET-MAD, first guess at the structure, which DFT may not use (10 atoms): 10 s on 4 vCPUs (AMD EPYC).", "r²SCAN+rVV10 single point, 2 runs (10 atoms): 7 s (3×3×3 k-mesh) and 13 s (36 k-points, spin-polarised) on 4 vCPUs (AMD EPYC).", "r²SCAN+rVV10 single point (10 atoms, 160 k-points): 7 s on 16 vCPUs (AMD EPYC).", "r²SCAN+rVV10 relaxation (10 atoms, 36 k-points, 6 steps): 7 s on 16 vCPUs (AMD EPYC).", "r²SCAN+rVV10 single point with band energies (10 atoms, 36 k-points, bands at 93 k-points): 9 s on 16 vCPUs (AMD EPYC).", "r²SCAN+rVV10 single point with band energies (10 atoms, 36 k-points, bands at 40 k-points): 16 s on 4 vCPUs (AMD EPYC).", "r²SCAN+rVV10+SOC single point with band energies (10 atoms, 3×3×3 k-mesh, bands at 13 k-points): 8 s on 16 vCPUs (AMD EPYC).", "Together these used 11 vCPU-minutes."]}}